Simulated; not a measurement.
{"formula": "Y7AlS5", "space_group": "Cmcm", "property": "relaxed structure and formation energy", "method": {"name": "r²SCAN", "program": "dft", "known_error": "On compounds other than oxides and halides in our tests, it missed measured formation enthalpies by 0.06 eV per atom and volumes by 1.6% on average. Its competing phases and elements may have used any of our builds. Put on one zero, their energies agreed within 0.13 meV per atom in nine of ten, but about one magnetic run in fifty ended in another state."}, "notes": ["A learned potential took the relaxation's first steps, and DFT finished it. No distortion of lower symmetry was looked for, except any that an order of spins or orbitals brings, so the crystal may be unstable against one.", "The hull is built from a list of measured and predicted phases of these elements, in the same method. Most of those were relaxed by a learned potential and then loosely by DFT, which in a few left the potential's cell as it was.", "In our tests the cohesive energies of 22 transition metals missed by 0.4 eV per atom on average, and a compound carries its elements' errors in proportion.", "The states at the Fermi level are averaged over about 0.1 eV.", "A label such as Y1 counts that element's sites, in the structure's order.", "The formation energy is relative to hcp Y (ferromagnetic in r²SCAN, unlike the real metal; the moments lower that metal by about 40 meV per Y atom), fcc Al and orthorhombic S₈.", "Our list of phases has no other structure of this formula, so none was compared."], "values": {"formation_energy_eV_per_atom": -1.842, "energy_above_hull_meV_per_atom": 1, "cohesive_energy_eV_per_atom": 5.47, "band_gap_eV": 0.0, "states_at_fermi_level_per_eV_per_atom": 0.54, "unenhanced_sommerfeld_coefficient_mJ_per_K2_per_mol_of_atoms": 1.28, "density_g_per_cm3": 4.52, "volume_Å3_per_atom": 22.87, "magnetic_order": "none", "dimensions_of_bonding": 3, "is_polar": false, "nearest_neighbours_Å": {"Y–S": 2.7, "Y–Al": 3.0}, "neighbours": {"Y1": "2 S at 2.72 Å (143° apart) and 2 Al at 3.00 Å", "Y2": "5 S (2 at 2.74, 2 at 2.79 and 1 at 2.92 Å) and 1 Al at 3.46 Å [YS₅ square pyramid]", "Y3": "3 S (1 at 2.73 and 2 at 2.75 Å), 2 Al at 3.09 Å and 1 Y at 3.53 Å", "Y4": "6 S at 2.70 to 2.77 Å [YS₆ octahedron]", "Al": "8 Y (2 at 3.00, 4 at 3.09 and 2 at 3.46 Å)", "S1": "6 Y (4 at 2.77 and 2 at 2.92 Å)", "S2": "6 Y at 2.73 to 2.79 Å", "S3": "6 Y at 2.70 to 2.75 Å"}, "shortest_distances_of_other_pairs_Å": {"Al–Al": 3.9}, "lowest_mixture_of_other_formulas": [{"formula": "Y6AlS4", "space_group": "Cmcm", "share_of_atoms": 0.846, "formation_energy_eV_per_atom": -1.766, "structure_is_from": "Alexandria"}, {"formula": "YS", "space_group": "Fm-3m", "share_of_atoms": 0.154, "formation_energy_eV_per_atom": -2.264, "structure_is_from": "the Materials Project"}], "energy_above_that_mixture_meV_per_atom": 1}, "structure": {"cell": {"a": 3.904, "b": 13.023, "c": 23.396}, "sites": [["Y", "4c", 0, 0.4795, 0.25], ["Y", "8f", 0, 0.0941, 0.6131], ["Y", "8f", 0, 0.1805, 0.1745], ["Y", "8f", 0, 0.363, 0.5358], ["Al", "4c", 0, 0.8046, 0.25], ["S", "4a", 0, 0, 0], ["S", "8f", 0, 0.2739, 0.0703], ["S", "8f", 0, 0.4542, 0.6395]], "relaxed_in": "r²SCAN", "before_relaxation": {"source": "a guess, made by putting other elements into another crystal's structure, and relaxing or resizing it with learned potentials", "space_group": "Cmcm", "cell": {"a": 3.922, "b": 13.021, "c": 23.374}, "sites": [["Y", "4c", 0, 0.48, 0.25], ["Y", "8f", 0, 0.0959, 0.6152], ["Y", "8f", 0, 0.1789, 0.1751], ["Y", "8f", 0, 0.3623, 0.5351], ["Al", "4c", 0, 0.8036, 0.25], ["S", "4a", 0, 0, 0], ["S", "8f", 0, 0.2742, 0.071], ["S", "8f", 0, 0.4557, 0.6386]]}}, "notes_on_the_results": {"notes": ["Through its 2 to 6 S, each Y shares edges with 0 to 12 Y, and corners with 6 to 10 Y (Y–S–Y 85 to 180°). That count leaves out Al.", "The relaxed crystal is itself among the listed phases, one built by analogy with a form of Y₇CuS₅.", "No lower state came from starting with parallel or opposed spins."]}, "run_times": {"relaxation_and_ground_state": ["The learned potential PET-MAD, first guess at the structure, which DFT may not use (26 atoms): 12 s on 4 vCPUs (Intel Xeon).", "r²SCAN single point, 2 runs (26 atoms): 42 s (54 k-points, light settings) and 1.9 min (20 k-points, spin-polarised) on 4 vCPUs (Intel Xeon).", "r²SCAN single point, 12 runs: from 16 s (26 atoms, 54 k-points, spin-polarised, light settings) to 4.9 min (52 atoms, 40 k-points, spin-polarised, light settings) on 16 vCPUs, summing to 20 min.", "r²SCAN relaxation (26 atoms, 80 k-points, 5 steps): 14 s on 16 vCPUs (AMD EPYC).", "r²SCAN single point with band energies (26 atoms, 80 k-points, bands at 90 k-points): 67 s on 16 vCPUs (Intel Xeon).", "Together these used 5.8 vCPU-hours."]}}